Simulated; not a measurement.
{"formula": "IrZn2Si", "space_group": "P6_3/mmc", "property": "Bader charges", "method": {"name": "r²SCAN, with Bader's analysis of the density", "program": "our DFT code", "known_error": "In our tests on over 100 crystals, our DFT code's and VASP's mean charges of an element differed by 0.01 e in the median, and by about 0.3 e at most, in perchlorates, where our DFT code's match a calculation with all the electrons."}, "notes": ["A Bader charge is not an oxidation state: in a salt it's usually smaller, and in an alloy it also counts how the atoms share the space.", "Our own script averages the atoms' charges, and gives any maximum of the density on a bond between two like atoms of a non-metal or metalloid to those atoms.", "Electrons between the atoms, as in an electride, count as an atom's unless the density has a maximum there.", "The values leave out spin–orbit coupling."], "structure": {"cell": {"a": 4.048, "c": 8.275}, "sites": [["Ir", "2c", "1/3", "2/3", 0.25], ["Zn", "4f", "1/3", "2/3", 0.5727], ["Si", "2b", 0, 0, 0.25]], "relaxed_in": "r²SCAN", "starting_structure": "a calculated one from the Open Quantum Materials Database"}, "values": {"mean_charges_e": {"Ir": -2.23, "Zn": 0.47, "Si": 1.28}, "mean_basin_volumes_Å3": {"Ir": 23.1, "Zn": 12.3, "Si": 11.1}}, "ground_state": {"method": "r²SCAN", "program": "our DFT code", "energy_above_hull_meV_per_atom": 0, "magnetic_order": "none"}, "run_times": {"this_property": ["Our DFT code, r²SCAN single point with Bader charges (8 atoms, 864 k-points): 22 s on 4 vCPUs (AMD EPYC)."]}}